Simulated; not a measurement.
{"formula": "AuIrF6", "space_group": "P-1", "property": "lattice thermal conductivity", "of": {"temperature_K": 300}, "method": {"name": "the phonons' Boltzmann equation by relaxation times, with three-phonon and isotope scattering but none by spins, and wave-like tunnelling between branches, on forces from r²SCAN+rVV10", "program": "The DFT code and phono3py 4.13, with our own scripts for the force constants", "known_error": "In our tests near 300 K, some in PBEsol, crystals that were too anharmonic for this method or had imaginary modes came out at 0.3 to 4 times the measured value."}, "notes": ["The crystal is taken as perfectly ordered, and any mixing of its elements on one kind of site, as in a solid solution, would usually lower the conductivity, and greatly if their masses differ widely.", "The forces are those of the ferromagnetic state that was calculated, at 0 K. Heat that the spins carry is left out, and so is their scattering of phonons. That scattering would lower the lattice's part, above all where the spins are disordered. In our test at 300 K, MnF₂, MnO and MnTe, and NiO and Fe₂O₃ with a U, came out at 0.7 to 1.4 times their measured conductivities, but Cr₂O₃ at 3.4 times.", "Wavevectors q are in the reciprocal axes of the conventional cell.", "The values leave out spin–orbit coupling.", "The remaining notes are on the crystal's structure and ground state.", "Without a U, the gap in r²SCAN+rVV10 of a compound with moments on an open d shell can be several times too narrow.", "The magnetic orders were compared without spin–orbit coupling, which is strong on Ir, and can change which is lowest.", "r²SCAN+rVV10 can choose the wrong magnetic order, or give one to a crystal that really has none."], "caution": "Some of these results are doubtful; see the notes after them.", "values": {"conductivity_W_per_m_K": null}, "structure": {"cell": {"a": 5.016, "b": 4.876, "c": 5.435, "alpha": 105.66, "beta": 93.11, "gamma": 119.18}, "sites": [["Au", "1a", 0, 0, 0], ["Ir", "1f", 0.5, 0, 0.5], ["F", "2i", 0.129, 0.6041, 0.2828], ["F", "2i", 0.2556, 0.1403, 0.6984], ["F", "2i", 0.4493, 0.2007, 0.2459]], "relaxed_in": "r²SCAN+rVV10", "starting_structure": "a calculated one from the Alexandria database"}, "ground_state": {"method": "r²SCAN+rVV10", "program": "dft", "energy_above_hull_meV_per_atom": 41, "magnetic_order": "ferromagnetic"}, "notes_on_the_results": {"notes": ["Those differ slightly, which adds to the error of any difference between the runs, and can by itself fail a check.", "The conductivity isn't settled, since the fitted force constants give imaginary phonons, among them one of 9i cm⁻¹ at q = (1/6, 0, −1/6) (in the Brillouin zone of P-1), with 38% of its kinetic energy on Ir, 38% on Au and 24% on F, which may be the fit's error or a real instability.", "With the imaginary modes simply left out, phono3py gives 3.2 W/(m K) at 300 K, as a mean over directions, with principal values from 1.6 to 4.5. That is by relaxation times and tunnelling, and without four-phonon scattering. It may be far off, and counts as no value. In our test in DFT, five real crystals with modes of up to 110i cm⁻¹ came out at 0.3 to 1.9 times their measured conductivities.", "A separate calculation of its harmonic spectrum, by frozen waves, found no imaginary mode at its own wavevectors."]}, "run_times": {"this_property": ["Drawing of randomly displaced supercells: 1 s on 4 vCPUs (AMD EPYC).", "r²SCAN+rVV10 single point, 180 runs (spin-polarised): from 12 s (24 atoms, 45 k-points) to 1.9 min (40 atoms, 36 k-points) on 16 vCPUs, summing to 2.1 h.", "r²SCAN+rVV10 single point, 2 runs (40 atoms, spin-polarised): 3.6 min (40 k-points) and 4.7 min (45 k-points) on 16 vCPUs (AMD EPYC).", "PBEsol+U single point, 4 runs (8 atoms, spin-polarised): from 8 s (48 k-points, light settings) to 11 s (100 k-points) on 4 vCPUs (AMD EPYC), summing to 37 s.", "PBEsol+U single point (8 atoms, 384 k-points, spin-polarised): 14 s on 16 vCPUs (AMD EPYC).", "PBEsol+U search for the lowest filling of the orbitals, 2 runs (8 atoms, 3×3×3 k-mesh, spin-polarised, light settings): 5 to 30 s each on 4 vCPUs (AMD EPYC).", "PBEsol+U relaxation, 3 runs (8 atoms, spin-polarised): from 10 s (180 k-points, 2 steps) to 21 s (180 k-points, 10 steps) on 16 vCPUs (AMD EPYC), summing to 48 s.", "PBEsol+U single point with band energies, 3 runs (8 atoms, 336 k-points, spin-polarised): from 14 s (bands at 46 k-points) to 32 s (bands at 547 k-points) on 16 vCPUs, summing to 60 s.", "PBEsol+U DFPT permittivity and Born charges with their ground state (8 atoms, 336 k-points, further k-points of its own for the field's response, spin-polarised): 85 s on 16 vCPUs (AMD EPYC).", "phono3py, harmonic phonons, after a fit of force constants to given forces (8 atoms, 1,331 q-points): 2.1 min on 16 vCPUs (AMD EPYC).", "phono3py, phonon Boltzmann transport by relaxation times with three-phonon scattering, after a fit of force constants to given forces (8 atoms, 1,331 q-points): 10 min on 16 vCPUs (AMD EPYC).", "Together these used 40 vCPU-hours."]}}